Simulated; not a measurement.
{"formula": "Ti3O5", "space_group": "C2/m", "property": "magnetic ordering temperature, exchange couplings and magnons", "method": {"name": "r²SCAN linear response, with a classical Monte Carlo", "program": "The DFT code and UppASD 6.0.2", "known_error": "On insulators it came within a fifth of the measured ordering temperature for 10 of 16 in our first test, but within a quarter for only 3 of 11 in a second, where it gave 0.5 to 5 times the measured one."}, "notes": ["The spins are turned slightly, with all the electrons free to relax, and the energy is mapped on E = −Σ J e·e over pairs of unit vectors, so a positive J favours parallel spins.", "The response is on a k-mesh of 588 points, with 172 empty bands and a smearing of 0.1 eV.", "The response leaves out the U with which the crystal was relaxed.", "The Curie–Weiss temperature is much rougher than an ordering temperature, and can have the wrong sign where couplings compete.", "An element's sites are numbered as they come in the structure.", "The remaining notes are on the crystal's structure and ground state.", "A real form can lie above another if it is made at high pressure or temperature. DFT can also misrank two forms, as r²SCAN puts rutile above anatase, and hcp Co above bcc.", "r²SCAN+U can choose the wrong magnetic order, or give one to a crystal that really has none.", "A U can give moments to a compound with one d electron that really has none, as it does the metal SrVO₃, and VO₂, whose ions really pair."], "caution": "Some of these results are doubtful; see the notes after them.", "values": {"neel_temperature_K": null}, "structure": {"cell": {"a": 9.949, "b": 3.808, "c": 9.506, "beta": 91.58}, "sites": [["Ti", "4i", 0.0605, 0, 0.3579], ["Ti", "4i", 0.1336, 0, 0.0479], ["Ti", "4i", 0.2144, 0, 0.7318], ["O", "4i", 0.0465, 0, 0.8462], ["O", "4i", 0.1249, 0, 0.5631], ["O", "4i", 0.2467, 0, 0.2435], ["O", "4i", 0.3187, 0, 0.9384], ["O", "4i", 0.3991, 0, 0.6583]], "relaxed_in": "r²SCAN+U (U = 1.4 eV on Ti)", "starting_structure": "a measured one from the Crystallography Open Database"}, "ground_state": {"method": "r²SCAN+U", "program": "dft", "energy_above_hull_meV_per_atom": 16, "magnetic_order": "antiferromagnetic"}, "notes_on_the_results": {"notes": ["Since this calculation closes the gap, none of the figures below is given as a value.", "In this calculation it is a metal, although the ground state has a gap, so what follows are a metal's couplings and may be far from the insulator's. Its spins are Ti1 0.44 and Ti2 0.50 μB, with what they induce around them.", "The chief couplings in meV, each with the first atom's number of such neighbours and how their spins lie: Ti2–Ti2 −34.6 (1 at 2.79 Å, opposed), +1.9 (2 at 3.15 Å, opposed), +7.5 (2 at 3.81 Å, parallel); Ti1–Ti1 −18.9 (1 at 2.99 Å, opposed), +4.0 (2 at 3.81 Å, parallel); Ti1–Ti2 −20.2 (1 at 3.05 Å, opposed), +10.7 (1 at 6.58 Å, opposed). They are chosen by strength, number and nearness, and the strongest left out is Ti1–Ti2 +8.5 (1 at 6.02 Å, parallel).", "All of one atom's couplings add up to: Ti1 +32.9, Ti2 +55.2 meV. In such a sum each counts as positive where it favours this order. The model fades them out between 7 and 14 Å, and each sum is of the faded ones, though the chief couplings are given whole. In the model, parallel spins lie 31 meV per spin above this order, with the structure held.", "Cooled in UppASD, the model ends in a spiral or canted state, 5.6 meV per spin below this order. That gain is 20.3% of the cooled state's energy. In that state the Ti2–Ti2 pairs at 2.79 Å that are opposed in this order have a mean cosine of −0.66, and the Ti1–Ti2 pairs at 6.58 Å that are opposed in this order have a mean cosine of +0.19.", "In a classical Monte Carlo (UppASD) the cooled state orders at 69 K, against 221 K in mean field. That state isn't the collinear order that was calculated. Couplings from small turns may not hold so far from the calculated order, so they suggest only that turning some spins would lower it. Moments this small change their size as they turn, which the model leaves out, so the temperatures may be wrong by a factor of two or more. The Curie–Weiss temperature is −65 K.", "The remaining notes are on the crystal's structure and ground state.", "The crystal lies 16 meV per atom above another structure of this formula, one from the Materials Project in space group C2/m too but with its atoms arranged differently."]}, "run_times": {"this_property": ["r²SCAN single point (16 atoms, 80 k-points, spin-polarised, light settings): 32 s on 4 vCPUs (AMD EPYC).", "r²SCAN single point with exchange couplings (16 atoms, 588 k-points, spin-polarised): 61 min on 16 vCPUs (AMD EPYC).", "UppASD, classical Heisenberg Monte Carlo temperature scan with the model's ground state (4 spins and 500 couplings per cell, supercells of some thousands of spins): 87 s on 16 vCPUs (AMD EPYC).", "Together these used 17 vCPU-hours."]}}